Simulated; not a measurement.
{"material": "amorphous SiO₂/largely crystalline HfO₂ with an oxide layer of 50% Al and 50% Ge", "family": "dipole layers between amorphous silica and largely crystalline hafnia", "design": {"dopant": "Ge", "codopant": "Al", "share": 50}, "added_cations_1e14_per_cm2": {"Al": 3.63, "Ge": 3.63}, "method": "Learned potentials made this structure. NEP89 quenched the two films, and PET-MAD relaxed them, and then, with every mass set to 25 u, melted the middle of the stack at 5000 K, held it at 3200 K for 4.5 ps, cooled it to 1400 K in 9 ps and then to 100 K, and relaxed it. r²SCAN at 500 eV (PAW, Γ point, dipole correction) then relaxed it for up to 12 steps, towards 0.12 eV/Å. Atoms tagged 0 stayed where the potentials put them, and those tagged 2 moved as one body. The undoped stacks' and crystalline oxides' values were calculated beforehand in the DFT code, with the same PAW files. A threshold shift is the vacuum step of a blank, which is the same stack with a layer of HfO₂, less this stack's.", "check_against_measurements": "This method missed its check: for six elements, differences between mean shifts were 0.32 V off, where 0.25 was allowed and predicting no change gives 0.44. That supports a large change's direction, and not its size. The other quantities are unchecked. Measured with Al alone, in other stacks: +40 mV for each 10¹⁴/cm² (Suarez-Segovia et al., IEEE Electron Device Letters), and +0.12 V for 0.56 nm of its oxide (Zheng et al., IEEE Transactions on Electron Devices, 2022). No measured shift was compared for Ge.", "limits": "There is no silicon channel, gate metal or fixed charge, and the layer was put at the interface by hand. The potentials have no explicit long-range electrostatics. PET-MAD's energies favour large dipoles more than r²SCAN's do, so it probably exaggerates differences between layers. The slab's free faces can set its gap. The melt's height is fixed by an assumed volume for each oxide, which the added thickness mostly repeats.", "note": "This is one small glass. Its step scatters from glass to glass by 0.6 to 1.2 V, depending on the layer, so only the mean of many is a prediction. A state's shares are as the DFT code divides it among the atoms, and another division would give other shares.", "zero_of_the_shifts": "The blank only adds HfO₂ to HfO₂, which should shift nothing, yet its vacuum step lies 0.26 ± 0.05 V from that of the stack with no layer, for an unknown cause. So the zero of these shifts is unsure by about that much, and those from the blank were mostly more negative than the measured ones.", "threshold_shift_of_all_cells_V": {"mean": 0.237, "standard_error": 0.084, "cells": 124, "mean_from_the_stack_with_no_layer": 0.502}, "r2SCAN": {"vacuum_step_hafnia_less_silica_eV": 0.256, "slab_gap_eV": 3.449, "highest_filled_state_shares": {"O": 0.96, "Si": 0.0, "Hf": 0.04, "Al": 0.0, "Ge": 0.0}, "lowest_empty_state_shares": {"O": 0.52, "Si": 0.02, "Hf": 0.37, "Al": 0.03, "Ge": 0.05}, "threshold_shift_V": -1.486, "largest_force_left_eV_per_angstrom": 0.063, "dopants": {"Al": {"effective_coordination_number": 3.9, "oxygen_bond_angstrom": 1.762, "share_of_its_oxygens_on_Si": 0.19, "share_of_its_oxygens_on_Hf": 0.56}, "Ge": {"effective_coordination_number": 4.12, "oxygen_bond_angstrom": 1.768, "share_of_its_oxygens_on_Si": 0.2, "share_of_its_oxygens_on_Hf": 0.53}}, "Si_O_Si_bridges": 43, "oxygens_on_one_Si": 9, "O_O_bonds": 0}, "structure_from_the_learned_potentials": {"cell_angstrom": [10.5, 10.5, 29.0], "elements": "O Si O O Si Si O O O O O Si O Si O Si O O Si O O O O Si Si O Si O Si O Si O O O Si Si O O Si O O O Si O Si O Si Si Si O O O Si Si O O O Si O O O O O O O Si O O O O O O O O O Hf Hf O O O O O O O O Hf O O O O O O O Hf O O O O O O Hf Hf O O O O Hf O Hf Hf O O O Hf Hf O O O O Hf O O O Hf O Hf O O O Hf Hf Hf O Hf O Hf O Hf Hf Hf Hf O O Hf O O Al Ge Ge O O O Ge O Al Al O O O O O O Al O O Ge", "tags": "1000001100100110001011011011110010101011100100010011000011100010000010102122111222221221122212122111122111111221111212211121222222222211112211111111111111111111111111", "positions_angstrom": [[8.387, 9.5, 9.689], [5.124, 1.172, 6.29], [5.323, 3.706, 8.628], [8.865, 1.651, 5.993], [7.66, 2.62, 6.512], [10.136, 1.412, 6.963], [7.665, 1.661, 12.359], [3.699, 0.58, 10.449], [8.237, 4.099, 6.259], [4.528, 6.225, 8.634], [2.186, 1.125, 12.709], [8.641, 9.618, 8.12], [7.549, 8.554, 5.268], [5.169, 0.791, 14.512], [2.096, 4.117, 12.389], [0.167, 6.698, 8.654], [8.772, 8.165, 7.418], [3.753, 8.69, 9.095], [2.944, 10.004, 9.439], [9.89, 0.076, 7.841], [0.418, 4.149, 10.174], [5.208, 1.243, 12.91], [0.75, 8.021, 7.858], [9.619, 7.174, 11.642], [2.253, 0.808, 11.204], [2.434, 0.303, 8.154], [7.272, 8.781, 10.631], [9.069, 9.399, 15.03], [1.909, 3.867, 10.84], [3.175, 4.315, 9.963], [5.025, 7.752, 8.678], [9.002, 6.321, 5.45], [6.1, 1.821, 10.356], [10.246, 2.674, 7.992], [9.217, 1.7, 12.039], [6.013, 2.256, 8.825], [9.91, 0.341, 12.541], [3.163, 4.462, 7.231], [0.022, 2.676, 9.611], [0.08, 4.532, 14.59], [6.529, 9.927, 11.479], [3.552, 1.296, 5.91], [1.809, 5.321, 6.928], [3.685, 0.645, 15.051], [9.44, 5.14, 6.478], [1.423, 5.681, 8.481], [2.34, 0.419, 6.544], [9.539, 4.469, 13.296], [8.935, 7.883, 5.809], [7.305, 10.165, 7.395], [1.628, 9.963, 10.472], [9.914, 3.051, 12.567], [4.047, 4.688, 8.623], [1.264, 8.144, 6.309], [5.156, 1.198, 7.928], [0.493, 4.634, 6.208], [6.184, 7.962, 9.763], [6.305, 1.02, 11.759], [9.45, 1.799, 10.397], [9.471, 5.82, 7.955], [0.996, 1.225, 6.138], [10.416, 8.448, 5.405], [9.641, 5.681, 12.255], [2.024, 6.709, 6.062], [6.22, 2.295, 5.8], [6.49, 9.203, 6.347], [7.465, 2.416, 8.116], [5.609, 8.139, 7.203], [10.341, 7.114, 10.177], [2.268, 9.375, 6.021], [1.582, 2.177, 10.375], [5.518, 10.246, 5.612], [4.424, 5.051, 23.682], [0.298, 4.993, 20.066], [6.909, 10.3, 21.914], [8.384, 3.3, 23.301], [6.682, 4.868, 18.477], [5.982, 6.809, 18.459], [9.923, 4.492, 17.273], [1.659, 3.297, 21.915], [4.426, 8.549, 23.678], [6.906, 3.301, 21.918], [9.631, 3.309, 21.714], [4.427, 1.55, 23.679], [6.956, 4.146, 16.503], [5.794, 5.051, 22.209], [4.384, 10.302, 21.722], [5.458, 4.827, 20.03], [7.728, 2.977, 18.981], [1.659, 6.797, 21.918], [1.984, 1.545, 23.729], [9.679, 1.552, 23.667], [8.89, 1.657, 15.401], [0.545, 5.048, 22.2], [3.081, 8.505, 19.928], [7.238, 8.551, 23.73], [1.983, 5.045, 23.73], [0.345, 1.878, 20.032], [7.117, 7.384, 14.047], [2.966, 1.587, 19.98], [1.47, 1.413, 18.433], [0.548, 8.546, 22.198], [4.38, 6.802, 21.723], [2.986, 5.261, 19.696], [5.6, 8.869, 19.932], [2.03, 5.6, 15.848], [8.808, 3.555, 15.824], [0.541, 6.961, 17.87], [6.888, 8.638, 18.401], [0.549, 1.546, 22.197], [7.239, 1.549, 23.728], [2.834, 10.332, 18.122], [5.627, 1.217, 19.986], [9.202, 0.395, 16.854], [3.729, 3.45, 19.477], [1.984, 8.548, 23.729], [7.409, 0.256, 17.917], [6.908, 6.8, 21.919], [1.661, 10.298, 21.912], [9.864, 6.764, 19.598], [4.599, 4.97, 17.197], [3.258, 7.344, 17.734], [9.677, 5.052, 23.674], [9.685, 3.454, 19.366], [9.679, 8.549, 23.67], [8.385, 6.798, 23.302], [4.379, 3.306, 21.724], [9.631, 6.801, 21.713], [7.237, 5.05, 23.732], [3.129, 3.296, 23.308], [8.385, 10.299, 23.299], [5.796, 1.55, 22.207], [9.634, 10.301, 21.713], [3.131, 10.296, 23.305], [0.523, 8.4, 20.047], [2.135, 3.941, 14.44], [2.366, 3.084, 18.017], [4.188, 6.782, 19.607], [3.131, 6.796, 23.308], [5.797, 8.551, 22.207], [4.029, 10.361, 19.77], [0.379, 10.085, 17.614], [9.973, 2.018, 17.73], [1.647, 8.605, 18.413], [10.369, 8.118, 12.734], [1.146, 9.887, 14.633], [5.804, 8.173, 14.943], [8.31, 7.763, 15.221], [5.253, 3.419, 16.184], [5.277, 2.771, 17.955], [7.011, 8.234, 16.404], [1.508, 2.283, 15.106], [3.629, 6.236, 16.412], [8.103, 7.698, 11.472], [2.124, 0.802, 14.432], [6.599, 1.702, 18.648], [8.586, 8.185, 18.944], [5.918, 1.93, 15.442], [4.054, 3.867, 14.961], [5.855, 9.851, 14.616], [4.413, 7.185, 15.211], [8.165, 4.29, 14.085], [0.303, 5.844, 16.508], [8.354, 5.399, 19.31], [9.534, 6.69, 15.636], [10.271, 9.578, 13.686]]}, "structure_after_r2SCAN": {"cell_angstrom": [10.5, 10.5, 29.0], "elements": "O Si O O Si Si O O O O O Si O Si O Si O O Si O O O O Si Si O Si O Si O Si O O O Si Si O O Si O O O Si O Si O Si Si Si O O O Si Si O O O Si O O O O O O O Si O O O O O O O O O Hf Hf O O O O O O O O Hf O O O O O O O Hf O O O O O O Hf Hf O O O O Hf O Hf Hf O O O Hf Hf O O O O Hf O O O Hf O Hf O O O Hf Hf Hf O Hf O Hf O Hf Hf Hf Hf O O Hf O O Al Ge Ge O O O Ge O Al Al O O O O O O Al O O Ge", "tags": "1000001100100110001011011011110010101011100100010011000011100010000010102122111222221221122212122111122111111221111212211121222222222211112211111111111111111111111111", "positions_angstrom": [[8.377, 9.498, 9.684], [5.124, 1.172, 6.29], [5.323, 3.706, 8.628], [8.865, 1.651, 5.993], [7.66, 2.62, 6.512], [10.136, 1.412, 6.963], [7.686, 1.535, 12.32], [3.702, 0.608, 10.435], [8.237, 4.099, 6.259], [4.528, 6.225, 8.634], [2.205, 1.176, 12.72], [8.641, 9.618, 8.12], [7.549, 8.554, 5.268], [5.174, 0.833, 14.428], [2.036, 4.109, 12.372], [0.167, 6.698, 8.654], [8.772, 8.165, 7.418], [3.753, 8.69, 9.095], [2.951, 10.013, 9.448], [9.89, 0.076, 7.841], [0.403, 4.143, 10.14], [5.173, 1.261, 12.822], [0.75, 8.021, 7.858], [9.614, 7.123, 11.618], [2.261, 0.82, 11.217], [2.434, 0.303, 8.154], [7.269, 8.753, 10.617], [9.019, 9.383, 14.844], [1.888, 3.869, 10.824], [3.162, 4.308, 9.949], [5.025, 7.752, 8.678], [9.002, 6.321, 5.45], [6.119, 1.802, 10.336], [10.246, 2.674, 7.992], [9.231, 1.623, 11.994], [6.013, 2.256, 8.825], [9.994, 0.283, 12.438], [3.163, 4.462, 7.231], [0.015, 2.661, 9.611], [-0.05, 4.402, 14.535], [6.47, 9.88, 11.434], [3.552, 1.296, 5.91], [1.809, 5.321, 6.928], [3.716, 0.594, 15.002], [9.44, 5.14, 6.478], [1.423, 5.681, 8.481], [2.34, 0.419, 6.544], [9.449, 4.396, 13.206], [8.935, 7.883, 5.809], [7.305, 10.165, 7.395], [1.65, 9.966, 10.489], [9.905, 2.999, 12.48], [4.047, 4.688, 8.623], [1.264, 8.144, 6.309], [5.156, 1.198, 7.928], [0.493, 4.634, 6.208], [6.197, 7.924, 9.743], [6.3, 0.977, 11.726], [9.439, 1.753, 10.344], [9.471, 5.82, 7.955], [0.996, 1.225, 6.138], [10.416, 8.448, 5.405], [9.62, 5.622, 12.187], [2.024, 6.709, 6.062], [6.22, 2.295, 5.8], [6.49, 9.203, 6.347], [7.465, 2.416, 8.116], [5.609, 8.139, 7.203], [10.344, 7.104, 10.16], [2.268, 9.375, 6.021], [1.572, 2.17, 10.366], [5.518, 10.246, 5.612], [4.11, 5.263, 23.401], [0.004, 5.204, 19.815], [6.595, 10.512, 21.634], [8.07, 3.512, 23.02], [6.405, 5.076, 18.204], [5.695, 7.018, 18.226], [9.786, 4.597, 17.111], [1.345, 3.509, 21.635], [4.113, 8.761, 23.398], [6.592, 3.513, 21.638], [9.317, 3.52, 21.433], [4.113, 1.762, 23.398], [6.844, 4.242, 16.296], [5.48, 5.263, 21.928], [4.07, 10.514, 21.441], [5.172, 5.019, 19.75], [7.422, 3.178, 18.802], [1.345, 7.009, 21.637], [1.67, 1.757, 23.448], [9.365, 1.764, 23.387], [8.796, 1.637, 15.078], [0.232, 5.259, 21.92], [2.794, 8.708, 19.614], [6.924, 8.763, 23.449], [1.67, 5.256, 23.45], [0.062, 2.093, 19.693], [7.006, 7.408, 13.858], [2.634, 1.775, 19.67], [1.2, 1.645, 18.074], [0.235, 8.758, 21.917], [4.066, 7.014, 21.442], [2.718, 5.448, 19.37], [5.302, 9.082, 19.675], [1.902, 5.656, 15.615], [8.712, 3.512, 15.721], [0.272, 7.14, 17.576], [6.617, 8.832, 18.182], [0.235, 1.758, 21.917], [6.926, 1.761, 23.448], [2.537, 10.545, 17.81], [5.293, 1.456, 19.728], [8.879, 0.452, 16.597], [3.463, 3.628, 19.231], [1.67, 8.76, 23.448], [7.061, 0.421, 17.662], [6.594, 7.012, 21.638], [1.348, 10.509, 21.632], [9.601, 6.972, 19.329], [4.514, 5.185, 16.826], [3.015, 7.525, 17.428], [9.363, 5.264, 23.394], [9.386, 3.654, 19.139], [9.365, 8.76, 23.389], [8.071, 7.01, 23.021], [4.065, 3.517, 21.443], [9.318, 7.013, 21.432], [6.923, 5.262, 23.451], [2.816, 3.508, 23.027], [8.071, 10.51, 23.018], [5.482, 1.761, 21.926], [9.321, 10.512, 21.432], [2.817, 10.508, 23.024], [0.257, 8.607, 19.745], [1.999, 3.845, 14.414], [2.131, 3.31, 17.717], [3.904, 6.982, 19.338], [2.817, 7.008, 23.027], [5.483, 8.762, 21.926], [3.718, 10.563, 19.492], [0.086, 10.27, 17.332], [9.534, 2.178, 17.408], [1.37, 8.8, 18.112], [10.407, 8.061, 12.663], [1.226, 9.756, 14.503], [5.74, 8.24, 14.763], [8.226, 7.754, 15.018], [5.166, 3.53, 15.955], [5.018, 2.946, 17.696], [6.972, 8.241, 16.226], [1.45, 2.156, 15.174], [3.46, 6.425, 16.137], [8.112, 7.671, 11.438], [2.133, 0.73, 14.436], [6.332, 1.884, 18.423], [8.288, 8.433, 18.809], [5.889, 2.017, 15.304], [3.931, 3.796, 14.74], [5.931, 9.927, 14.506], [4.258, 7.37, 14.933], [8.052, 4.205, 13.918], [0.172, 5.903, 16.308], [8.096, 5.637, 18.952], [9.479, 6.658, 15.254], [10.304, 9.521, 13.606]]}, "run_times": ["melt and quench of 2 cells with the learned potential PET-MAD, 64 runs (166 atoms): 2,075 to 5,449 s each on 4 vCPUs (AMD EPYC, Intel Xeon).", "r²SCAN relaxation, 128 runs (166 atoms): 101 to 726 s each on 16 vCPUs (AMD EPYC, Intel Xeon).", "HSE06 single point, 4 runs (166 atoms): 355 to 490 s each on 16 vCPUs (AMD EPYC)."]}